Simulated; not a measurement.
{"formula": "AgCrS2", "space_group": "R3m", "property": "relaxed structure and formation energy", "method": {"name": "r²SCAN", "program": "dft", "known_error": "On compounds other than oxides and halides in our tests, it missed measured formation enthalpies by 0.06 eV per atom and volumes by 1.6% on average. Its competing phases and elements may have used any of our builds. Put on one zero, their energies agreed within 0.13 meV per atom in nine of ten, but about one magnetic run in fifty ended in another state."}, "notes": ["A learned potential took the relaxation's first steps, and DFT finished it. No distortion of lower symmetry was looked for, except any that an order of spins or orbitals brings, so the crystal may be unstable against one.", "The hull is built from a list of measured and predicted phases of these elements, in the same method. Most of those were relaxed by a learned potential and then loosely by DFT, which in a few left the potential's cell as it was.", "In our tests the cohesive energies of 22 transition metals missed by 0.4 eV per atom on average, and a compound carries its elements' errors in proportion.", "A label such as S1 counts that element's sites, in the structure's order.", "The formation energy is relative to fcc Ag, antiferromagnetic bcc Cr and orthorhombic S₈.", "A real form can lie above another if it is made at high pressure or temperature. DFT can also misrank two forms, as r²SCAN puts rutile above anatase, and hcp Co above bcc.", "Its gap is called direct or indirect in the zone of the magnetic cell, which is twice as large as the crystal's primitive cell and folds its bands.", "r²SCAN can choose the wrong magnetic order, or give one to a crystal that really has none."], "caution": "Some of these results are doubtful; see the notes after them.", "values": {"formation_energy_eV_per_atom": -0.731, "energy_above_hull_meV_per_atom": 13, "cohesive_energy_eV_per_atom": 3.8, "band_gap_eV": 1.44, "gap_is_direct": false, "least_direct_gap_eV": 1.73, "density_g_per_cm3": 5.07, "volume_Å3_per_atom": 18.32, "magnetic_order": "antiferromagnetic", "kind_of_order_is_decided_in_this_method": true, "net_moment_μB_per_formula_unit": 0.0, "dimensions_of_bonding": 3, "is_polar": true, "nearest_neighbours_Å": {"Cr–S": 2.39, "Ag–S": 2.41}, "neighbours": {"Ag": "4 S (1 at 2.41 and 3 at 2.71 Å) and 1 Cr at 3.13 Å [AgS₄, with angles of 81 and 131°]", "Cr": "6 S (3 at 2.39 and 3 at 2.45 Å) and 1 Ag at 3.13 Å [CrS₆ octahedron, angles 86 to 95°]", "S1": "3 Cr at 2.45 Å and 3 Ag at 2.71 Å", "S2": "3 Cr at 2.39 Å and 1 Ag at 2.41 Å"}, "shortest_distances_of_other_pairs_Å": {"Ag–Ag": 3.53, "Cr–Cr": 3.53}, "lowest_mixture_of_other_formulas": [{"formula": "Cr2S3", "space_group": "R-3", "share_of_atoms": 0.625, "formation_energy_eV_per_atom": -1.044, "structure_is_from": "the Materials Project"}, {"formula": "Ag2S", "space_group": "Cmcm", "share_of_atoms": 0.375, "formation_energy_eV_per_atom": -0.125, "structure_is_from": "the Materials Project"}], "energy_above_that_mixture_meV_per_atom": -31}, "measured": ["Measured at an unlisted temperature: a = 3.496 Å and c = 20.530 Å (Bongers et al., Journal of Physics and Chemistry of Solids 29, 977, 1968; COD 1534298). The relaxed volume is 1.2% larger. In the measured cell, the relaxed fractional coordinates put every atom within 0.07 Å of its measured place.", "The measured magnetic order is antiferromagnetic, in double ferromagnetic stripes coupled antiferromagnetically, at 1.5 K, by neutron diffraction, on a powder (Damay et al., arXiv:1009.2616, 2010).", "The measured ordered moment of its Cr atoms is 2.66 μB, at 1.5 K, by neutron diffraction, on a powder (Damay et al., arXiv:1009.2616, 2010).", "The measured Néel temperature is 41.6 K, by neutron diffraction and magnetic susceptibility, on a polycrystal (Damay et al., arXiv:1009.2616, 2010).", "The measured direction of the moments is in the basal plane, along a row of nearest Cr atoms, in a monoclinically distorted phase, at 1.5 K, by neutron diffraction, on a powder (Damay et al., arXiv:1009.2616, 2010).", "The measured Weiss temperature is −55 K (quoted by Damay et al., arXiv:1009.2616, 2010).", "The measured temperature of disordering is 670 K, where silver disorders over the tetrahedral holes (Engelsman et al., Journal of Solid State Chemistry, 1973).", "A real order can be non-collinear, or repeat over a longer distance than any of the few arrangements that are calculated.", "An ordered moment that is measured by neutrons includes the orbital part, and in an antiferromagnet is lowered by zero-point fluctuations of the spins, while a calculated one is the spin within a sphere.", "Measured: volume 18.11 Å³/atom (diffraction).", "Measured: volume 17.93 Å³/atom (4 K, diffraction)."], "structure": {"cell": {"a": 3.529, "c": 20.387}, "sites": [["Ag", "3a", 0, 0, 0], ["Cr", "3a", 0, 0, 0.1537], ["S", "3a", 0, 0, 0.4206], ["S", "3a", 0, 0, 0.8816]], "relaxed_in": "r²SCAN", "before_relaxation": {"source": "a measured one from the Crystallography Open Database", "space_group": "R3m", "cell": {"a": 3.496, "c": 20.53}, "sites": [["Ag", "3a", 0, 0, 0], ["Cr", "3a", 0, 0, 0.155], ["S", "3a", 0, 0, 0.425], ["S", "3a", 0, 0, 0.881]]}}, "notes_on_the_results": {"notes": ["Through its 4 S, Ag shares a face with 1 Cr, and corners with 6 Ag (Ag–S–Ag 81°) and 9 Cr. Through its 6 S, Cr shares a face with 1 Ag, edges with 6 Cr, and corners with 9 Ag.", "The crystal lies 13 meV per atom above another structure of this formula, one built by analogy with a form of AuCrS₂, in space group R-3m. That structure has a formation energy of −0.744 eV per atom and 19.6 Å³ per atom, and is listed with 4 atoms in its primitive cell. On its own mesh of k-points, that structure's gap is 1.3 eV in r²SCAN (a full calculation may find another magnetic order, and a gap that differs by about 1 eV).", "The relaxed crystal is itself among the listed phases, one from the Materials Project, and the Materials Project or the COD lists a sample in its space group.", "Without a U, the gap in r²SCAN of a compound with moments on an open d shell can be several times too narrow."]}, "run_times": {"relaxation_and_ground_state": ["r²SCAN single point, 11 runs: from 3 s (4 atoms, 196 k-points, light settings) to 14 s (16 atoms, 49 k-points, spin-polarised, light settings) on 4 vCPUs (AMD EPYC), summing to 83 s.", "r²SCAN single point, 4 runs (spin-polarised): from 8 s (8 atoms, 800 k-points) to 32 s (16 atoms, 400 k-points) on 16 vCPUs (AMD EPYC), summing to 61 s.", "r²SCAN relaxation (4 atoms, 196 k-points, spin-polarised, 5 steps): 11 s on 4 vCPUs (AMD EPYC).", "r²SCAN relaxation (16 atoms, 48 k-points, spin-polarised, 8 steps): 15 s on 16 vCPUs (AMD EPYC).", "r²SCAN single point with band energies, 3 runs (8 atoms, 800 k-points, spin-polarised): from 8 s (bands at 16 k-points) to 11 s (bands at 59 k-points) on 16 vCPUs (AMD EPYC), summing to 27 s.", "Together these used 34 vCPU-minutes."]}}